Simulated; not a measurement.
{"formula": "RbKCo2Br6", "space_group": "C2/c", "property": "magnetic ground state among collinear orders", "method": {"name": "r²SCAN+U+rVV10 (U = 2.3 eV on Co)", "program": "dft", "known_error": "On oxides and halides with a U in our tests, it told rightly whether a magnet has a net moment or is an antiferromagnet in 158 of 184, missed measured ordered moments by 0.3 μB on average, and gave an order to 10 of 11 that really have none. Its competing phases and elements may have used any of our builds. Put on one zero, their energies agreed within 0.13 meV per atom in nine of ten, but about one magnetic run in fifty ended in another state."}, "notes": ["The moments are spins alone, and a site's is that within a sphere whose radius is about 0.4 of its atom's shortest bond.", "A label such as Br1 counts that element's sites, in the structure's order.", "In our tests on five chlorides and bromides, the gap in r²SCAN with a U was up to 1.5 eV too narrow."], "caution": "Some of these results are doubtful; see the notes after them.", "structure": {"cell": {"a": 14.519, "b": 12.748, "c": 7.571, "beta": 105.9}, "sites": [["Rb", "4e", 0, 0.1816, 0.25], ["K", "4e", 0, 0.6083, 0.25], ["Co", "8f", 0.2123, 0.0864, 0.7448], ["Br", "8f", 0.1176, 0.4118, 0.1687], ["Br", "8f", 0.1593, 0.2585, 0.6498], ["Br", "8f", 0.1378, 0.039, -0.0051]], "relaxed_in": "r²SCAN+U+rVV10 (U = 2.3 eV on Co)", "starting_structure": "a calculated one from the Alexandria database"}, "values": {"magnetic_order": "antiferromagnetic", "kind_of_order_is_decided_in_this_method": true, "net_moment_μB_per_formula_unit": 0.0, "site_moments_μB": {"Co": [2.59, -2.59], "Br1": [0.04, -0.04], "Br2": [0.05, -0.05]}, "list_of_orders": [{"order": "the ground state's order (spins opposed in all of the Co–Co pairs at 4.38 Å, none at 5.59 Å and all at 6.19 Å)", "energy_meV_per_magnetic_atom": -11.0}, {"order": "spins opposed in all of the Co–Co pairs at 4.38 Å, all at 5.59 Å and all at 6.19 Å", "energy_meV_per_magnetic_atom": -11.0}, {"order": "spins opposed in all of the Co–Co pairs at 4.38 Å, all at 5.59 Å and none at 6.19 Å", "energy_meV_per_magnetic_atom": -10.9}, {"order": "spins opposed in all of the Co–Co pairs at 4.38 Å, none at 5.59 Å and none at 6.19 Å", "energy_meV_per_magnetic_atom": -10.8}, {"order": "parallel spins", "energy_meV_per_magnetic_atom": 0}]}, "ground_state": {"method": "r²SCAN+U+rVV10", "program": "dft", "energy_above_hull_meV_per_atom": 47}, "notes_on_the_results": {"notes": ["By their coarse meshes of k-points, the list's energies can be several meV off.", "The crystal's relaxation moved far from the starting structure.", "Spins are opposed in all of the Co–Co pairs at 4.38 Å and in none at 5.59 Å. The spins form (110) layers 1.6 to 3.8 Å apart, two up and two down.", "This is the lowest state found from 16 collinear starts. The list's distances and energies, per Co, are from rougher runs with fewer k-points, on the structure relaxed from parallel spins. With the full k-points, and relaxed only where that promised a gain, this state lies 11.0 meV per Co below parallel spins. Relaxing this order promised next to no gain, so its structure is the one to which the parallel start relaxed. The list leaves out further states, from −5.6 up.", "The electrons with a U may settle in several states, and this is the lowest that a search found in this cell."]}}